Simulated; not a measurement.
{"series": "Loss of NMe2 from Si(NMe2)ₙH₄₋ₙ as a radical, in the gas", "what_changes": "the number of NMe2 ligands, n", "about": "These values are gathered from the members' own records, and the series may have further members that aren't given here. A pair of members is compared in the methods that have both. The methods disagree on it if two put it in opposite orders, each by more than any stated margin, and it's otherwise too close to tell if one is within that margin. Signs are counted likewise. A percentage is null where the mean size is within the margin. Agreement between methods doesn't show that they're right.", "quantities": [{"quantity": "the reaction's enthalpy at 298 K, in kJ/mol", "methods_and_checks": ["Single points, in Gaussian bases, on PBE0-D3(BJ) structures, with shared vibrational and spin–orbit terms. CCSD(T) is in a triple-zeta basis, with MP2's correction to quadruple zeta. A member may never have been made. The check that follows covers only the members that are marked as within it. On 36 measured main-group bond enthalpies (nearly all to H, halogens or alkyls, and none of them to Ga or In), ωB97M-V is off by a mean of 10 kJ/mol (3.1%), and passes the marks that were set beforehand."], "members": [{"member": "SiH3(NMe2)", "ωB97M-V": 377.5, "PBE0-D3(BJ)": 354.1, "r²SCAN-D4": 338.4, "ωB97M(2)": 380.8, "CCSD(T)": 375.2}, {"member": "SiH2(NMe2)2", "ωB97M-V": 391.1, "PBE0-D3(BJ)": 366.0, "r²SCAN-D4": 350.3, "ωB97M(2)": 394.8, "CCSD(T)": 390.8}, {"member": "SiH(NMe2)3", "ωB97M-V": 410.5, "PBE0-D3(BJ)": 381.2, "r²SCAN-D4": 365.3, "ωB97M(2)": 411.7, "CCSD(T)": 408.0}, {"member": "Si(NMe2)4", "ωB97M-V": 422.7, "PBE0-D3(BJ)": 390.5, "r²SCAN-D4": 373.0, "ωB97M(2)": 420.9, "CCSD(T)": 417.8}], "agreement": {"margin": 4.0, "all methods": {"on_each_member's_sign": {"agree": 4, "disagree": 0}, "on_each_pair's_order": {"agree": 6, "disagree": 0}}, "PBE0-D3(BJ) against ωB97M-V": {"on_each_member's_sign": {"agree": 4, "disagree": 0}, "on_each_pair's_order": {"agree": 6, "disagree": 0}, "mean_difference": -27.5, "mean_absolute_difference_as_percent_of_the_mean_size": 6.9, "mean_absolute_difference_in_changes_between_members_as_percent_of_their_mean_size": 19.7}, "r²SCAN-D4 against ωB97M-V": {"on_each_member's_sign": {"agree": 4, "disagree": 0}, "on_each_pair's_order": {"agree": 6, "disagree": 0}, "mean_difference": -43.7, "mean_absolute_difference_as_percent_of_the_mean_size": 10.9, "mean_absolute_difference_in_changes_between_members_as_percent_of_their_mean_size": 23.4}, "ωB97M(2) against ωB97M-V": {"on_each_member's_sign": {"agree": 4, "disagree": 0}, "on_each_pair's_order": {"agree": 6, "disagree": 0}, "mean_difference": 1.6, "mean_absolute_difference_as_percent_of_the_mean_size": 0.6, "mean_absolute_difference_in_changes_between_members_as_percent_of_their_mean_size": 12.0}, "CCSD(T) against ωB97M-V": {"on_each_member's_sign": {"agree": 4, "disagree": 0}, "on_each_pair's_order": {"agree": 6, "disagree": 0}, "mean_difference": -2.5, "mean_absolute_difference_as_percent_of_the_mean_size": 0.6, "mean_absolute_difference_in_changes_between_members_as_percent_of_their_mean_size": 9.0}}}, {"quantity": "the length of the bond that breaks, in Å", "methods_and_checks": ["Relaxed in PBE0-D3(BJ), in the DFT code. On 33 measured gas-phase bond lengths, PBE0-D3(BJ) is off by a mean of 0.009 Å (0.5%), and passes the marks that were set beforehand."], "members": [{"member": "SiH3(NMe2)", "PBE0-D3(BJ)": 1.717}, {"member": "SiH2(NMe2)2", "PBE0-D3(BJ)": 1.713}, {"member": "SiH(NMe2)3", "PBE0-D3(BJ)": 1.72}, {"member": "Si(NMe2)4", "PBE0-D3(BJ)": 1.72}]}]}